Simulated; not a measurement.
{"formula": "C10H7ClN2", "space_group": "P2_1/c", "property": "relaxed structure and formation energy", "method": {"name": "r²SCAN+rVV10", "program": "dft", "known_error": "On molecular and organic crystals with hydrogen in our tests, none with a Hubbard U, it put 14 formation energies 0.1 eV per atom below their measured enthalpies, and made volumes 5% too small, on average. Its competing phases and elements may have used any of our builds. Put on one zero, their energies agreed within 0.13 meV per atom in nine of ten, but about one magnetic run in fifty ended in another state."}, "notes": ["The hull is built from a list of measured and predicted phases of these elements, in the same method. Most of those were relaxed by a learned potential and then loosely by DFT, which in a few left the potential's cell as it was.", "The formation energy leaves out zero-point energy, which matters with so much hydrogen, and in our tests those of compounds rich in N–H bonds lay 0.06 to 0.19 eV per atom below their measured enthalpies.", "The cohesive energy is relative to free atoms, and not to free molecules.", "An organic compound can lie far above the hull and still keep, since its bonds change only over high barriers.", "The groups are judged by their atoms' distances, and leave out bonds to metals.", "A label such as C1 counts that element's sites, in the structure's order.", "The formation energy is relative to graphite, H₂ molecules, N₂ molecules and Cl₂ molecules.", "Our list of phases has no other structure of this formula, so none was compared.", "In a crystal of molecules, the gap in r²SCAN+rVV10 was typically 35 to 45% narrower than by G₀W₀ in our tests."], "structure": {"cell": {"a": 9.658, "b": 10.587, "c": 8.57, "beta": 100.84}, "sites": [["C", "4e", 0.0181, 0.1852, 0.4531], ["C", "4e", 0.0046, 0.5005, 0.2916], ["C", "4e", 0.1189, 0.0658, 0.2632], ["C", "4e", 0.1108, 0.6252, 0.1018], ["C", "4e", 0.1331, 0.1563, 0.3847], ["C", "4e", 0.1194, 0.5314, 0.2219], ["C", "4e", 0.2485, 0.636, 0.0651], ["C", "4e", 0.2906, 0.726, 0.9474], ["C", "4e", 0.3327, 0.5508, 0.1599], ["C", "4e", 0.4286, 0.7196, 0.5047], ["H", "4e", 0.0295, 0.2532, 0.5496], ["H", "4e", 0.0113, 0.0703, 0.8836], ["H", "4e", 0.2341, 0.2015, 0.4248], ["H", "4e", 0.2153, 0.6957, 0.4251], ["H", "4e", 0.2977, 0.0784, 0.8343], ["H", "4e", 0.291, 0.6819, 0.8317], ["H", "4e", 0.4439, 0.5315, 0.1705], ["N", "4e", 0.255, 0.0125, 0.7532], ["N", "4e", 0.4618, 0.1778, 0.9453], ["Cl", "4e", 0.2643, 0.0371, 0.1738]], "relaxed_in": "r²SCAN+rVV10", "before_relaxation": {"source": "a measured one from the Crystallography Open Database", "space_group": "P2_1/c", "cell": {"a": 9.761, "b": 11.205, "c": 8.779, "beta": 100.39}, "sites": [["C", "4e", 0.0077, 0.1854, 0.4478], ["C", "4e", 0.0117, 0.5061, 0.2868], ["C", "4e", 0.1093, 0.0705, 0.2658], ["C", "4e", 0.1203, 0.6262, 0.1028], ["C", "4e", 0.1212, 0.1573, 0.3815], ["C", "4e", 0.1263, 0.536, 0.2172], ["C", "4e", 0.2581, 0.6343, 0.0646], ["C", "4e", 0.3029, 0.7208, 0.9492], ["C", "4e", 0.3382, 0.5517, 0.1549], ["C", "4e", 0.4347, 0.7208, 0.5093], ["H", "4e", 0.0152, 0.243, 0.5252], ["H", "4e", 0.0167, 0.0525, 0.8627], ["H", "4e", 0.2057, 0.1961, 0.4138], ["H", "4e", 0.2314, 0.719, 0.4219], ["H", "4e", 0.291, 0.0635, 0.8133], ["H", "4e", 0.3115, 0.6777, 0.8555], ["H", "4e", 0.4319, 0.5378, 0.1539], ["N", "4e", 0.2608, 0.0082, 0.7478], ["N", "4e", 0.4643, 0.1744, 0.9421], ["Cl", "4e", 0.2567, 0.0418, 0.1793]]}}, "values": {"formation_energy_eV_per_atom": 0.009, "energy_above_hull_meV_per_atom": 293, "cohesive_energy_eV_per_atom": 5.21, "band_gap_eV": 3.35, "gap_is_direct": false, "least_direct_gap_eV": 3.37, "density_g_per_cm3": 1.47, "volume_Å3_per_atom": 10.76, "magnetic_order": "none", "covalent_groups_of_non_metals_per_formula_unit": {"C10H7ClN2": 1}, "dimensions_of_bonding": 0, "is_polar": false, "nearest_neighbours_Å": {"H–N": 1.02, "C–H": 1.08, "C–N": 1.15, "C–C": 1.37, "C–Cl": 1.75}, "neighbours": {"C1, C2 and C5": "1 H at 1.08 to 1.09 Å and 2 C at 1.38 to 1.40 Å (C–C–C 116 to 119°)", "C3": "2 C at 1.38 and 1.40 Å (123° apart) and 1 Cl at 1.75 Å", "C4 and C7": "3 C at 1.37 to 1.50 Å", "C6": "1 N at 1.37 Å and 2 C at 1.39 and 1.42 Å", "C8": "2 H at 1.09 and 1.10 Å (106° apart) and 2 C at 1.45 and 1.50 Å (C–C–C 112°)", "C9": "1 H at 1.08 Å, 1 N at 1.37 Å and 1 C at 1.37 Å (N–C–C 110°)", "C10": "1 N at 1.15 Å and 1 C at 1.45 Å (N–C–C 178°)", "H1, H2, H3, H4, H6 and H7": "1 C at 1.08 to 1.10 Å", "H5": "1 N at 1.02 Å, facing 1 N at 1.99 Å (N–H···N 151°)", "N1": "1 H at 1.02 Å and 2 C at 1.37 Å (C–N–C 109°)", "N2": "1 C at 1.15 Å", "Cl": "1 C at 1.75 Å"}, "lowest_mixture_of_other_formulas": [{"formula": "C", "share_of_atoms": 0.5}, {"formula": "NH4Cl", "space_group": "P-43m", "share_of_atoms": 0.3, "formation_energy_eV_per_atom": -0.706, "structure_is_from": "the Materials Project"}, {"formula": "NH3", "space_group": "P2_13", "share_of_atoms": 0.2, "formation_energy_eV_per_atom": -0.365, "structure_is_from": "the Materials Project"}], "energy_above_that_mixture_meV_per_atom": 293}, "measured": ["Measured at an unlisted temperature: a = 9.761 Å, b = 11.205 Å, c = 8.779 Å and β = 100.39° (Li and Luo, Acta Crystallographica E, 2012; COD 2233177). The relaxed volume is 8.9% smaller. In the measured cell, the relaxed fractional coordinates put every atom but H within 0.14 Å of its measured place, and every H within 0.31 Å. A measured place of H is often rough, above all where it was found with X-rays, which hardly see H and put it too near the atom that it is bonded to. One C atom's nearest N in the measured crystal lies at 1.13 Å, and in the relaxed one those two lie 1.15 Å apart. Either the calculation or the measurement may be at fault, since published coordinates are often much less sure than the cell."], "notes_on_the_results": {"notes": ["DFT reaches this structure both by itself and after a learned potential has taken the relaxation's first steps. No distortion of lower symmetry was looked for, except any that an order of spins or orbitals brings, so the crystal may be unstable against one.", "Its volume ends 9% smaller than in the measured structure from which it began. The calculation leaves out thermal and zero-point expansion.", "The strongest bonds, judged by their lengths, form separate C₁₀H₇N₂Cl groups, and the shortest contact between those is H–N at 1.99 Å. Between atoms other than H it is N–N at 2.92 Å.", "No moments survive from a start with parallel spins.", "The band gap is indirect, from Γ to a point near k = (0.01, 0.3, −0.01). At their nearest, the two edges' k-points lie 0.18 Å⁻¹ apart. The least direct gap lies at a point near k = (0.04, 0.2, 0). Here k is in the reciprocal axes of the conventional cell."]}, "run_times": {"relaxation_and_ground_state": ["The learned potential PET-MAD, first guess at the structure, which DFT may not use (80 atoms): 52 s on 4 vCPUs (AMD EPYC).", "r²SCAN+rVV10 single point, 2 runs (80 atoms, 12 k-points, spin-polarised): 26 to 27 s each on 16 vCPUs (Intel Xeon).", "r²SCAN+rVV10 relaxation, 5 runs (80 atoms): from 13 s (12 k-points, 2 steps) to 70 s (12 k-points, 17 steps) on 16 vCPUs (Intel Xeon), summing to 2.9 min.", "r²SCAN+rVV10 single point with band energies, 3 runs (80 atoms, 12 k-points): from 18 s (bands at 15 k-points) to 41 s (bands at 55 k-points) on 16 vCPUs (Intel Xeon), summing to 84 s.", "Together these used 87 vCPU-minutes."]}}